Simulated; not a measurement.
{"formula": "ErIrGa", "space_group": "Pnma", "property": "vacancy", "of": {"defect": "Er vacancy", "charge": 0}, "method": {"name": "r²SCAN supercell, relaxed in a fixed cell", "program": "our DFT code", "known_error": "In 25 pure metals the vacancy's energy was 0.3 eV from the measured one on average and up to 1.1 eV off; no alloy or metallic compound was checked, and of magnetic compounds only two oxides, whose O vacancies were 0.3 and 0.9 eV too high."}, "notes": ["It is in a supercell of 48 atoms that repeats every 10.2 Å.", "The 4f electrons of Er are held in the core, so their moments are left out, and their number can't change beside a vacancy.", "In the compound the chemical potential of Er is at most its element's, and wherever it is lower, the vacancy costs less by as much.", "The values leave out spin–orbit coupling.", "The remaining notes are on the crystal's structure and ground state.", "Er is calculated as trivalent, with its 4f electrons held in the core, so their moment and levels are left out. Its PAW file is pslibrary's, regenerated with an added f projector that was set by agreement with VASP.", "The ground state's values with spin–orbit coupling are our DFT code's without it, plus the changes that VASP finds in r²SCAN, since our DFT code can't add it with our PAW files that hold 4f electrons in the core."], "caution": "Some of these results are doubtful; see the notes after them.", "structure": {"cell": {"a": 6.736, "b": 4.269, "c": 7.701}, "sites": [["Er", "4c", 0.0244, 0.25, 0.1867], ["Ir", "4c", 0.2683, 0.25, 0.887], ["Ga", "4c", 0.1544, 0.25, 0.5673]], "relaxed_in": "r²SCAN", "starting_structure": "a calculated one from the Materials Project"}, "values": {"formation_energy_with_its_atom_put_in_its_element_eV": 4.08, "the_same_with_no_atom_moved_eV": 4.25, "element_as": "hcp Er (space group P6_3/mmc; taken without spin, though weak 5d moments would lower that metal by about 20 meV per atom in r²SCAN with 4f frozen)", "change_of_net_moment_without_4f_moments_muB": 0.0}, "ground_state": {"method": "r²SCAN", "program": "our DFT code", "energy_above_hull_meV_per_atom": 0, "magnetic_order_without_4f_moments": "none"}, "notes_on_the_results": {"notes": ["The energy with no atom moved is rough, since it adds the gain by relaxing as found on the relaxation's coarser k-points.", "Relaxing moves the nearest atoms: 5 Ir by 0.03 Å outwards on average; 6 Ga by 0.06 Å inwards on average.", "The final run's finer k-points raised the vacancy's energy by 0.09 eV, which is included. A learned potential (PET-OMat) gave DFT its first guess. It also pushed the atoms around this vacancy to look for other minima, and the lowest that it reached in that way led DFT to a higher form. Also relaxed: the same site from a pushed guess, 0.79 eV higher (its largest move is Ir's 2.91 Å and its shortest new contact is Ga–Ir at 2.70 Å). That comparison is only on the relaxation's coarser k-points."]}, "run_times": {"this_property": ["The learned potential PET-OMat, relaxations of a supercell with a vacancy (47 atoms, 1 defect position): 35 s on 16 vCPUs (AMD EPYC).", "Our DFT code, r²SCAN relaxation in a fixed cell, 3 runs (16 k-points): from 36 s (47 atoms, 5 steps) to 51 s (47 atoms, 7 steps) on 16 vCPUs (AMD EPYC), summing to 2.2 min.", "Our DFT code, r²SCAN single point, 7 runs: from 13 s (12 atoms, 768 k-points) to 3.0 min (47 atoms, 192 k-points) on 16 vCPUs (AMD EPYC), summing to 6.3 min.", "Our DFT code, r²SCAN single point (12 atoms, 64 k-points): 10 s on 4 vCPUs (AMD EPYC).", "Together these used 2.5 vCPU-hours.", "Its runs, timed or not, include those on the perfect crystal, but not any shared ones behind its element's energy."]}}